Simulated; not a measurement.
{"title": "Co-reactant's ligand exchange, on α-cristobalite SiO₂(101) with 4.9 single silanols per nm²: first Hf(NEtMe)₄ binds at O–H and loses NEtMe as HNEtMe; and in this step tBuOH replaces the grafted group's NEtMe with OtBu, releasing HNEtMe", "sort": "co-reactant's ligand exchange", "process": "Steps of this sort occur in a co-reactant's half-cycle of atomic layer deposition. These molecules and this surface are one of many combinations that were calculated for comparison, and need not be a working process.", "equation": "O–Hf(NEtMe)₃* + tBuOH → O–Hf(NEtMe)₂(OtBu)* + HNEtMe", "notation": "A star marks what is bound to the surface. The atoms before a grafted atom count the surface's hydrogens that its ligands have taken, and it may be bonded to more. NEtMe is ethylmethylamido.", "surface": "α-cristobalite SiO₂(101) with 4.9 single silanols per nm², carrying the product of O–H* + Hf(NEtMe)₄ → O–Hf(NEtMe)₃* + HNEtMe. Its Hf atom is bonded to one O and one OH of the face's own", "molecules": ["Hf(NEtMe)₄, tetrakis(ethylmethylamido)hafnium (TEMAH)", "tBuOH, tert-butanol", "HNEtMe, ethylmethylamine"], "series": [{"series": "on α-cristobalite SiO₂(101) with 4.9 single silanols per nm²: first HfL₄ binds at O–H and loses L as HL; and in this step tBuOH replaces the grafted group's L with OtBu, releasing HL", "what_changes": "the ligand L", "here": "NEtMe"}, {"series": "on α-cristobalite SiO₂(101) with 4.9 single silanols per nm²: first Hf(NEtMe)₄ binds at O–H and loses NEtMe as HNEtMe; and in this step HY replaces the grafted group's NEtMe with Y, releasing HNEtMe", "what_changes": "the molecule HY", "here": "tBuOH"}], "method": {"slab": "The slab was cut from the bulk crystal, with two sheets of tetrahedra. Its lowest layers are held at the bulk's places, and their cut bonds are capped with H. Its top was annealed with the learned potential PET-MAD-S 1.6, and r²SCAN+rVV10 then chose among several forms. The cell has r²SCAN+rVV10's own lattice constants. For this record DFT relaxed all but the 40 held atoms of the slab's 148 (HfSi₃₂C₉H₃₉N₃O₆₄), in a periodic cell of 12.86 by 12.86 Å at 99° (1.63 nm²) that is 27.5 Å high.", "dft": "Plane-wave PAW DFT in our DFT code, with a cutoff of 540 eV (around which the plane waves fade out), the Γ point alone, Gaussian smearing of 0.01 eV and a dipole correction. Each gas is one molecule in a box, at the same cutoff. Structures were converged on r²SCAN+rVV10's own forces, to 0.03 eV/Å unless a doubt says otherwise, by our optimiser, in which a learned potential only chooses the next point. Each energy is then a single point with a search for lower electronic states, magnetic ones included. The values in HSE06-D3(BJ), rev-vdW-DF2, RPBE and ωB97M-V are such single points on r²SCAN+rVV10's structures, and not those methods' own minima or saddles. RPBE has no dispersion term, so can put a state that dispersion binds, as it does a large adsorbed molecule, far too high.", "search": "Paths were searched with the potential PET-MAD (PET-MAD-S 1.6, learned from r²SCAN without spin), with D3(BJ) added. From 9 choices of reacting atoms it relaxed 224 poses with the bonds half made, tried to climb from 34 of them to saddles, and drove the bonds from 20 other starts, and found 36 paths, repeats included. The choices were of these sorts: at the grafted Hf, with the molecule's hydrogen going straight to the NEtMe; at the grafted Hf, with the molecule's proton passed on by an OH bonded to one Si; at the grafted Hf, with the molecule's proton passed on by an OH bonded to one Hf and one Si. A second learned potential made 178 further searches for saddles and relaxed 200 poses of the adsorbed gas. The path that is given began as the second potential's proposal. 4 of the lowest paths were then tried in DFT. The record gives one that runs downhill from the gas if there is one, and otherwise the lowest, preferring those without side reactions. Each saddle has a negative curvature in DFT, and was followed down on both sides. A lower path, or another reaction altogether, may exist. Any barrier between the gas and the path's start wasn't searched for in DFT.", "zero_point_terms": "They are harmonic, from the vibrations of 17 atoms at and around the reacting bonds, with all the others held. Each is for r²SCAN+rVV10's own states, and needn't suit a method whose value is between others. None is given for a value whose free molecule isn't wholly among those atoms.", "warnings": "The optimiser's points go through the program's interface for dynamics, which can warn of a trajectory's energy whenever the search jumps to an unrelated structure. A real change of electronic state at a given structure shows against its single point, and is then listed as a doubt."}, "known_errors": ["This sort of step missed our check against measurements. Against 4 measured apparent activation energies, of silanes with silica's OH and of water with Al–CH₃, with zero-point terms added, r²SCAN+rVV10 was off by 0.27 eV on average (31% of their mean size), and too low in 2. On the same structures the error was 0.26 eV (30%) in HSE06-D3(BJ), 0.28 eV (33%) in rev-vdW-DF2, 0.48 eV (56%) in RPBE. Of 5 differences over 0.3 eV between those cases, r²SCAN+rVV10 had the right sign in 3, and was off by 0.45 eV (55%) on average. One reference was measured in supercritical CO₂, and one is our slope through two measured rates. No barrier of a metal precursor, or on a nitride, was checked. As a rough test of energies, one molecule's ligand exchanges in r²SCAN+rVV10 released this share of a whole cycle's measured heat, which includes the film's condensation: 72% for Al₂O₃.", "In 97 random steps of this kind, searched with one potential, a second search with twice the tries found a path more than 0.1 eV lower, or one with no barrier, in 16, where barriers averaged 0.9 eV. Three slower ones hadn't ended, and neither search can find a mechanism that wasn't among its routes.", "On our structures, mostly of non-metals, VASP's single points repeated 133 of r²SCAN+rVV10's barriers to 0.008 eV on average (1% of their mean size), and 159 reaction energies to 0.012 eV (1%). A finer k-mesh moved such values by under 0.01 eV on average (under 1%), and by 0.17 eV at most.", "Energies are electronic ones, extrapolated to no smearing, with no zero-point, thermal or entropy terms and no spin–orbit coupling. They hold for this slab and coverage, and the slab's size wasn't varied for this case."], "doubts": ["Some of these results are doubtful; see the notes after them."], "reacting_bonds": {"site_and_mechanism": "at the grafted Hf, with the molecule's hydrogen going straight to the NEtMe", "bonds_to_form": ["H163–N127", "Hf112–O153"], "bonds_to_break": ["O153–H163"], "bonds_free_to_break_or_stay": ["Hf112–N127"]}, "outcome": "One saddle was found on the path. The path's largest rise is from the path's end to the products apart.", "values": [{"quantity": "barrier"}, {"quantity": "saddle's energy from the gas"}, {"quantity": "reverse barrier"}, {"quantity": "largest rise", "definition": "Each method's own largest rise from one state to a later one, between the reactants and the products, among the states that it calculated. In r²SCAN+rVV10 it's from the path's end to the products apart.", "eV": {"r²SCAN+rVV10": 0.83, "HSE06-D3(BJ)": 0.76, "rev-vdW-DF2": 0.72, "RPBE": 0.72, "ωB97M-V": 0.85}, "agreement": "The slab's 4 methods with dispersion span 0.13 eV, or 16% of r²SCAN+rVV10's value."}, {"quantity": "adsorption energy", "definition": "The energy of the adsorbed complex less that of the reactants apart. It's negative where the gas binds, before it reacts. Only places near the reacting sites were searched.", "eV": {"r²SCAN+rVV10": -0.93, "HSE06-D3(BJ)": -0.95, "rev-vdW-DF2": -0.89, "RPBE": -0.06, "ωB97M-V": -0.91}, "agreement": "The slab's 4 methods with dispersion agree on the sign, and span 0.06 eV, or 6% of r²SCAN+rVV10's value. RPBE, without dispersion, has the same sign as r²SCAN+rVV10."}, {"quantity": "reaction energy", "definition": "The energy of the products apart less that of the reactants apart. It's negative where the step releases energy. The surface after was relaxed from this path's end, and may not be in its lowest form.", "eV": {"r²SCAN+rVV10": -0.56, "HSE06-D3(BJ)": -0.59, "rev-vdW-DF2": -0.58, "RPBE": -0.67, "ωB97M-V": -0.51}, "agreement": "The slab's 4 methods with dispersion agree on the sign, and span 0.08 eV, or 14% of r²SCAN+rVV10's value. RPBE, without dispersion, has the same sign as r²SCAN+rVV10."}, {"quantity": "reaction energy to the lowest product found", "definition": "The same equation's energy, to the lowest product of a separate search over sites and conformers, which a learned potential proposed and DFT relaxed. No path to that product was calculated. This case's series take this value. Its route or site, before it relaxed: at the grafted Hf, with the molecule's hydrogen going straight to the NEtMe. In it Hf112 is bonded to O98, O153, N127, N139 and O104; O153 is bonded to C150 and Hf112.", "eV": {"r²SCAN+rVV10": -0.82, "HSE06-D3(BJ)": -0.83, "rev-vdW-DF2": -0.79, "RPBE": -0.82, "ωB97M-V": -0.86}, "agreement": "The slab's 4 methods with dispersion agree on the sign, and span 0.07 eV, or 9% of r²SCAN+rVV10's value. RPBE, without dispersion, has the same sign as r²SCAN+rVV10."}, {"quantity": "reaction energy before anything leaves", "definition": "The energy of the path's end less that of the reactants apart.", "eV": {"r²SCAN+rVV10": -1.39, "HSE06-D3(BJ)": -1.3, "rev-vdW-DF2": -1.28, "RPBE": -0.26, "ωB97M-V": -1.36}, "agreement": "The slab's 4 methods with dispersion agree on the sign, and span 0.11 eV, or 8% of r²SCAN+rVV10's value. RPBE, without dispersion, has the same sign as r²SCAN+rVV10."}, {"quantity": "desorption energy of what leaves", "definition": "The energy of the products apart less that of the path's end. It includes the surface's relaxation afterwards, and no barrier to it was searched for.", "eV": {"r²SCAN+rVV10": 0.83, "HSE06-D3(BJ)": 0.71, "rev-vdW-DF2": 0.7, "RPBE": -0.41, "ωB97M-V": 0.85}, "agreement": "The slab's 4 methods with dispersion agree on the sign, and span 0.15 eV, or 18% of r²SCAN+rVV10's value. RPBE, without dispersion, has the opposite sign to r²SCAN+rVV10."}], "notes": ["No rate is given, since the barrier or the vibrations that were calculated don't support one."], "states": {"about": "All of these are r²SCAN+rVV10's, unless a key names another method. An atom's number is its place in the cell, and a bonded neighbour is any atom within about 1.3 times the sum of the covalent radii, which at a saddle can be a mere contact. Energies count from the surface before the step, with any arriving gas far away. An imaginary wavenumber is from DFT's curvature along a direction that the optimiser's model gave, so its size is a lower limit. Stiff vibrations are the harmonic ones above 1300 cm⁻¹, of the atoms around the reacting bonds alone. A slab's gap and edges are those of the whole thin slab at its k-points, surface states and underside included, so they aren't the material's own. Where a molecule has no bound empty level, its LUMO is a state of its box. The dipole is the whole cell's, and is positive where its positive end is on top.", "in_order": [{"state": "the surface before the step", "is": "a minimum", "lengths_Å": {"Hf112–N127": 2.03}, "bonded_neighbours_Å": {"Hf112": "O98 1.99, O104 2.53, N127 2.03, N139 2.04, N115 2.11", "N127": "C128 1.45, C126 1.46, Hf112 2.03"}, "bader_charges_e": {"Hf112": 2.52, "N127": -1.25}, "gap_eV": {"r²SCAN+rVV10": 3.57, "HSE06-D3(BJ)": 4.36}, "band_edges_from_the_vacuum_eV": {"r²SCAN+rVV10": {"highest_filled": -4.76, "lowest_empty": -1.2}, "HSE06-D3(BJ)": {"highest_filled": -5.38, "lowest_empty": -1.02}}, "dipole_e_Å": 0.29}, {"state": "the arriving gas", "is": "a molecule of C₄H₁₀O", "lengths_Å": {"O153–H163": 0.96}, "stiff_vibrations_per_cm": [1331, 3797], "bonded_neighbours_Å": {"O153": "H163 0.96, C150 1.44", "H163": "O153 0.96"}, "bader_charges_e": {"O153": -1.11, "H163": 0.55}, "homo_lumo_gap_eV": {"r²SCAN+rVV10": 6.24, "HSE06-D3(BJ)": 6.82}}, {"state": "the adsorbed complex", "is": "a minimum off the path, the lowest that was found with the gas whole, which may lie at another site", "energy_eV": -0.93, "lengths_Å": {"O153–H163": 0.98, "O153–H111": 1.7, "O153–H103": 1.71}, "bonded_neighbours_Å": {"H103": "O100 0.98", "H111": "O107 0.98", "O153": "H163 0.98, C150 1.46", "H163": "O153 0.98"}, "bader_charges_e": {"H103": 0.65, "H111": 0.65, "O153": -1.17, "H163": 0.63, "sum over the atoms from the gas": 0.05}, "gap_eV": {"r²SCAN+rVV10": 3.73, "HSE06-D3(BJ)": 4.45}, "dipole_e_Å": 0.64}, {"state": "the path's start", "is": "a minimum", "energy_eV": -0.24, "lengths_Å": {"H163–N127": 1.66, "Hf112–O153": 2.38, "O153–H163": 1.02, "Hf112–N127": 2.11}, "other_bonds_since_the_reactants": "O104–Hf112 parted"}, {"state": "the saddle", "is": "a saddle", "energy_eV": -0.23, "lengths_Å": {"H163–N127": 1.55, "Hf112–O153": 2.32, "O153–H163": 1.06, "Hf112–N127": 2.14}, "angles_deg": {"O153–H163–N127": 140, "Hf112–N127–H163": 76, "H163–O153–Hf112": 77, "N127–Hf112–O153": 67}, "imaginary_wavenumber_per_cm": 48, "bonded_neighbours_Å": {"Hf112": "O98 1.99, O153 2.32, N139 2.03, N115 2.11, N127 2.14, H163 2.32, C126 2.82", "N127": "C128 1.46, C126 1.46, Hf112 2.14", "O153": "H163 1.06, C150 1.45, Hf112 2.32", "H163": "O153 1.06, Hf112 2.32"}, "bader_charges_e": {"Hf112": 2.53, "N127": -1.25, "O153": -1.23, "H163": 0.59}, "gap_eV": {"r²SCAN+rVV10": 4.27, "HSE06-D3(BJ)": 4.96}, "dipole_e_Å": 0.85, "other_bonds_since_the_reactants": "O104–Hf112 parted"}, {"state": "the path's end", "is": "a minimum", "energy_eV": -1.39, "lengths_Å": {"H163–N127": 1.02, "Hf112–O153": 1.96, "O153–H163": 2.32, "Hf112–N127": 2.35}, "bonded_neighbours_Å": {"Hf112": "O153 1.96, O98 2.03, N139 2.09, N115 2.10, N127 2.35", "N127": "H163 1.02, C128 1.48, C126 1.48, Hf112 2.35", "O153": "C150 1.41, Hf112 1.96", "H163": "N127 1.02"}, "bader_charges_e": {"Hf112": 2.57, "N127": -1.12, "O153": -1.25, "H163": 0.38}, "gap_eV": {"r²SCAN+rVV10": 4.61, "HSE06-D3(BJ)": 5.21}, "dipole_e_Å": 1.0, "other_bonds_since_the_reactants": "O104–Hf112 parted"}, {"state": "the surface after the step", "is": "a minimum", "lengths_Å": {"Hf112–O153": 1.9}, "stiff_vibrations_per_cm": [3004], "bonded_neighbours_Å": {"Hf112": "O153 1.90, O98 1.96, N115 2.06, N139 2.07", "O153": "C150 1.44, Hf112 1.90"}, "bader_charges_e": {"Hf112": 2.54, "O153": -1.21}, "gap_eV": {"r²SCAN+rVV10": 4.78, "HSE06-D3(BJ)": 5.58}, "band_edges_from_the_vacuum_eV": {"r²SCAN+rVV10": {"highest_filled": -5.65, "lowest_empty": -0.87}, "HSE06-D3(BJ)": {"highest_filled": -6.31, "lowest_empty": -0.73}}, "dipole_e_Å": 0.67, "other_bonds_since_the_reactants": "O104–Hf112 parted"}, {"state": "the leaving gas", "is": "a molecule of C₃H₉N", "lengths_Å": {"H163–N127": 1.01}, "bonded_neighbours_Å": {"N127": "H163 1.01, C128 1.45, C126 1.45", "H163": "N127 1.01"}, "bader_charges_e": {"N127": -1.03, "H163": 0.33}, "homo_lumo_gap_eV": {"r²SCAN+rVV10": 5.15, "HSE06-D3(BJ)": 5.6}}]}, "structures": {"about": "Positions in Å of the reacting groups and the atoms that hold them, with the vacuum along +z. The slab is periodic in its plane, so two bonded atoms may be printed a cell apart. The minima and saddles are r²SCAN+rVV10's.", "the path's start": "O98 1.47 11.25 13.96; Hf112 1.46 11.51 15.93; N115 1.81 13.59 16.11; C125 -2.53 12.14 16.47; C126 -1.31 11.85 15.62; N127 -0.49 10.73 16.10; C128 -1.03 9.43 15.73; H129 -2.24 12.39 17.50; H130 -3.20 11.28 16.50; H131 -3.09 12.99 16.06; H132 -1.61 11.68 14.58; H133 -0.69 12.77 15.59; H134 -0.55 8.64 16.30; H135 -0.88 9.21 14.66; H136 -2.10 9.38 15.92; N139 3.10 10.45 16.51; C149 1.80 12.01 20.22; C150 0.81 11.11 19.52; C151 -0.56 11.19 20.18; C152 1.30 9.67 19.46; O153 0.66 11.61 18.17; H154 1.95 11.68 21.25; H155 1.43 13.04 20.24; H156 2.77 12.00 19.72; H157 -0.93 12.21 20.18; H158 -1.28 10.56 19.65; H159 -0.51 10.84 21.22; H160 0.59 9.04 18.92; H161 2.26 9.62 18.95; H162 1.42 9.26 20.47; H163 -0.08 11.10 17.67", "the saddle": "O98 1.46 11.25 13.96; Hf112 1.48 11.51 15.93; N115 1.82 13.58 16.13; C125 -2.58 12.07 16.38; C126 -1.30 11.82 15.59; N127 -0.49 10.70 16.09; C128 -1.00 9.41 15.66; H129 -2.35 12.28 17.43; H130 -3.23 11.19 16.34; H131 -3.13 12.92 15.96; H132 -1.54 11.69 14.53; H133 -0.69 12.75 15.64; H134 -0.53 8.61 16.23; H135 -0.81 9.22 14.59; H136 -2.08 9.33 15.82; N139 3.14 10.47 16.50; C149 1.73 11.98 20.18; C150 0.78 11.04 19.45; C151 -0.61 11.08 20.09; C152 1.32 9.62 19.41; O153 0.64 11.53 18.10; H154 1.88 11.64 21.21; H155 1.32 12.99 20.20; H156 2.70 12.00 19.68; H157 -1.00 12.09 20.08; H158 -1.30 10.43 19.55; H159 -0.56 10.74 21.13; H160 0.64 8.97 18.85; H161 2.29 9.60 18.92; H162 1.42 9.21 20.42; H163 -0.11 11.03 17.56", "the path's end": "O98 1.41 11.21 14.03; Hf112 1.63 11.57 16.02; N115 1.97 13.63 16.07; C125 -2.86 11.87 15.85; C126 -1.38 11.91 15.50; N127 -0.59 10.78 16.03; C128 -0.96 9.47 15.45; H129 -3.00 11.83 16.93; H130 -3.35 11.01 15.40; H131 -3.34 12.77 15.47; H132 -1.22 11.95 14.42; H133 -0.94 12.83 15.91; H134 -0.46 8.68 16.00; H135 -0.65 9.43 14.41; H136 -2.04 9.29 15.49; N139 3.54 10.75 16.23; C149 1.64 12.09 20.18; C150 1.00 11.04 19.28; C151 -0.52 11.01 19.51; C152 1.59 9.66 19.55; O153 1.26 11.39 17.94; H154 1.52 11.83 21.23; H155 1.19 13.07 20.01; H156 2.71 12.16 19.96; H157 -0.96 11.96 19.20; H158 -0.99 10.19 18.96; H159 -0.74 10.86 20.57; H160 1.18 8.93 18.85; H161 2.68 9.69 19.43; H162 1.37 9.33 20.57; H163 -0.77 10.73 17.03"}, "notes_on_the_results": {"doubts": ["The path's start lies 0.70 eV above the adsorbed complex. No path up to it was converged, so a higher saddle may lie there. Or a much easier way may start from that complex.", "Another proposed path, which might be lower, came to nothing in DFT. The path has a hump, at which no saddle was found."]}, "run_times": ["search for the lowest product with the learned potential PET-MAD and D3(BJ), 2 runs (161 to 163 atoms): 1,077 to 1,256 s each on 16 vCPUs (AMD EPYC).", "first guesses at the step's saddles with the learned potential PET-MAD and D3(BJ), 2 runs (161 to 163 atoms): 680 to 890 s each on 16 vCPUs (AMD EPYC, Intel Xeon).", "relaxations with a learned potential, and not DFT, 3 runs (148 to 163 atoms): 30 to 71 s each on one shared H100.", "checks of the proposed structures with the learned potential PET-MAD and D3(BJ), 3 runs (161 to 163 atoms): 67 to 1,404 s each on 8 vCPUs (AMD EPYC, Intel Xeon).", "r²SCAN+rVV10 relaxation in our DFT code, with the learned potential PET-MAD choosing the steps, 18 runs (112 to 163 atoms): 32 to 308 s each on 16 vCPUs (AMD EPYC, AMD EPYC 9755, Intel Xeon, Intel Xeon 6975P-C).", "r²SCAN+rVV10 single point in our DFT code, with a search for lower electronic states, 21 runs (112 to 163 atoms): 43 to 353 s each on 16 vCPUs (AMD EPYC, AMD EPYC 9755, Intel Xeon).", "r²SCAN+rVV10 relaxation of a molecule in our DFT code, with the learned potential PET-MAD choosing the steps (49 atoms): 60 s on 16 vCPUs (AMD EPYC).", "r²SCAN+rVV10 single point of a molecule in our DFT code, with a search for lower electronic states (49 atoms): 68 s on 16 vCPUs (AMD EPYC).", "search for the step's paths with the learned potential PET-MAD and D3(BJ) (163 atoms): 7,868 s on 16 vCPUs (Intel Xeon).", "searches for saddles and their ends with a learned potential, and not DFT, 3 runs (163 atoms): 22 to 441 s each on one shared H100.", "turning groups about their bonds, with no energies: 4 s on 4 vCPUs (AMD EPYC).", "r²SCAN+rVV10 relaxation of a molecule in our DFT code, with the learned potential PET-MAD choosing the steps, 3 runs (13 to 15 atoms): 20 to 56 s each on 8 vCPUs (AMD EPYC, Intel Xeon).", "r²SCAN+rVV10 single point of a molecule in our DFT code, with a search for lower electronic states, 3 runs (13 to 15 atoms): 25 to 75 s each on 8 vCPUs (AMD EPYC, Intel Xeon).", "r²SCAN+rVV10 search for saddles and their ends in our DFT code, with the learned potential PET-MAD choosing the steps (163 atoms): 7,344 s on 16 vCPUs (Intel Xeon).", "rev-vdW-DF2 single point in our DFT code, with a search for lower electronic states, 2 runs (148 to 150 atoms): 67 to 75 s each on 16 vCPUs (AMD EPYC).", "RPBE single point in our DFT code, with a search for lower electronic states, 2 runs (148 to 150 atoms): 64 to 96 s each on 16 vCPUs (Intel Xeon).", "HSE06-D3(BJ) single point in our DFT code, with a search for lower electronic states (150 atoms): 471 s on 16 vCPUs (Intel Xeon).", "ωB97M-V single point in our DFT code, with a search for lower electronic states (150 atoms): 1,084 s on 16 vCPUs (Intel Xeon).", "rev-vdW-DF2 single point of a molecule in our DFT code, with a search for lower electronic states, 2 runs (13 to 15 atoms): 15 to 36 s each on 8 vCPUs (AMD EPYC).", "RPBE single point of a molecule in our DFT code, with a search for lower electronic states, 2 runs (13 to 15 atoms): 9 to 15 s each on 8 vCPUs (AMD EPYC).", "HSE06-D3(BJ) single point of a molecule in our DFT code, with a search for lower electronic states, 2 runs (13 to 15 atoms): 19 to 36 s each on 8 vCPUs (AMD EPYC).", "ωB97M-V single point of a molecule in our DFT code, with a search for lower electronic states, 2 runs (13 to 15 atoms): 52 to 98 s each on 8 vCPUs (AMD EPYC).", "HSE06-D3(BJ) single point in our DFT code, with a search for lower electronic states (148 atoms): 20 s on one H200.", "ωB97M-V single point in our DFT code, with a search for lower electronic states (148 atoms): 35 s on one H200.", "rev-vdW-DF2 single points on 4 structures in our DFT code, with a search for lower electronic states (163 atoms): 287 s on 16 vCPUs (Intel Xeon).", "RPBE single points on 4 structures in our DFT code, with a search for lower electronic states (163 atoms): 519 s on 16 vCPUs (Intel Xeon).", "HSE06-D3(BJ) single points on 4 structures in our DFT code, with a search for lower electronic states (163 atoms): 1,741 s on 16 vCPUs (Intel Xeon).", "a run of our DFT code that needed more memory (163 atoms): 2,726 s on 16 vCPUs (Intel Xeon).", "ωB97M-V single points on 4 structures in our DFT code, with a search for lower electronic states (163 atoms): 4,287 s on 32 vCPUs (AMD EPYC 9755).", "r²SCAN+rVV10 force constants by finite differences in our DFT code, 5 runs (148 to 163 atoms): 738 to 1,723 s each on 16 vCPUs (AMD EPYC, Intel Xeon).", "r²SCAN+rVV10 force constants by finite differences in our DFT code, 2 runs (13 to 15 atoms): 79 to 155 s each on 8 vCPUs (AMD EPYC)."]}